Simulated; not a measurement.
{"property": "capture of carriers at a defect's level", "host": "α-quartz SiO₂", "formula": "SiO2", "space_group": "P3_221", "defect": "As on a site of Si next to As on a site of Si", "symbol": "As_Si–As_Si", "level": "(+1/0)", "series": ["Capture at the levels of As_Si–As_Si in α-quartz SiO₂", "Capture at the (+1/0) level of As_Si in α-quartz SiO₂, alone and with a neighbouring defect"], "method": "Every value is calculated by DFT, and not measured, in our plane-wave PAW DFT code. Each is under its method's name: the screened hybrid HSE06; DD-r²SCAN, which is r²SCAN with a share of 1/ε∞ = 0.417 of unscreened exact exchange; the middle-range hybrid HISS; or plain r²SCAN, whose gap is too narrow. The cell has 144 sites, on r²SCAN's lattice, with one mean-value k-point and smooth cutoffs centred on 510 eV (HSE06 and HISS) and 540 eV (DD-r²SCAN and r²SCAN). Each charge's start came from a search of many sites, shapes and spins in r²SCAN and HSE06, on an earlier build. HSE06 relaxed those starts. To find two states that a downhill path joins, one charge's structure is then given the other charge and relaxed. Each method relaxed both states at those spins, and followed each along the line through the minima, with closed shells kept unpolarised. Lower electronic states were searched for at both minima's structures, and not at the other points. The points take a looser SCF tolerance than the default, which moved a test's energy by under 0.2 meV. Where the carrier leaves its orbital on the defect, the difference of the two curves is extended as a straight line. Levels have Kumagai and Oba's correction (Phys. Rev. B 89, 195205), and count from that method's own band edges. The ions beyond the cell are added, as a second vibration that a point charge displaces, to the relaxation energies, Huang–Rhys factors, light, barriers and cross-sections. Cross-sections follow Alkauskas, Yan and Van de Walle (Phys. Rev. B 90, 075202), on each method's anharmonic curves. All take HSE06's electron–phonon coupling with the bands within 26 meV of the edge, uncorrected for the cell's charge, and a point charge's Sommerfeld factor at HSE06's harmonic mean mass. That analysis is by our own code. There is no spin–orbit coupling, dispersion term, vibrational entropy or narrowing of the gap by vibrations.", "lab_check": {"result": "This kind missed most of the marks that were set before it was compared with measurements. Only its levels passed. The figures are HSE06's, mostly for Si, Ge and GaN, and no gate oxide or silicon nitride was checked.", "levels": "Passed in HSE06 and DD-r²SCAN, and missed in the other two. 55 of 57 were found, and missed by 0.13 eV on average (10% of the gap), and by up to 0.67. DD-r²SCAN's missed by 0.13, HISS's by 0.18 and r²SCAN's by 0.28. Differences within a host missed by 0.14 eV, which is 90% of their mean size, though those over 0.2 eV had the right sign in 93% of pairs. The only three in oxides (Ga₂O₃ and ZnO) were all about 0.4 eV too shallow (34 to 71% of their depth). HSE06's gaps of GaN and AlN are 8% too narrow, and the other hybrids' 5 to 16% too wide. Oxides' gaps may be further off.", "relaxation_energies": "Missed. 20 were too large by 0.17 eV on average (53% of the measured mean), as an offset and not a factor, and the other hybrids' were larger still. In GaN about 0.07 eV of that comes from how the measured ones are defined. Changes within a host were good to 28%, and those over 0.1 eV had the right sign in 96% of pairs. Ten phonon energies were 37% too low, largely as they leave out the ions beyond the cell.", "light": "Missed. All 16 energies were too low, by 0.45 eV on average (17%; DD-r²SCAN's missed by 12% and HISS's by 11%) and by up to 1.3 in ZnO, though changes over 0.2 eV within a host all had the right sign. Ten widths in GaN were within 11% on average, but their order was unreliable.", "cross_sections": "Missed badly. 30 of 44 got a value. The 16 that release under three times their relaxation energy were off by a median factor of 10, and by up to 10⁵. The other 14 were off by a median factor of about 6,000, and by up to 10¹⁰ or more, nearly all too low, as were all 7 at attractive centres.", "barriers": "Missed. The cross-sections' own had a value for only 11, which missed by 0.02 eV on average, or as much as their size. Of the 16 classical barriers on the curves, 8 were under 0.1 eV, and the rest were 0.12 to 2.3 eV. So a high barrier or a small cross-section here doesn't show that the real capture is slow."}, "known_error": "A random sample, of 69 levels of 25 defects, was repeated in HSE06 in a cell about twice as large, at one k-point. In gaps over 2 eV the levels moved by 0.3% of the gap on average, the relaxation energies by 1.5% of their mean and the barriers by 5% of theirs. In narrower gaps those were 1.3%, 7% and 27%, the last mostly in a few cases. Cross-sections typically moved under twofold, but at worst by over 10⁵ (in Ge). By the later, fuller set of those repeats, about one in nine distances between the minima, and one in seven Huang–Rhys factors, moved by 10% or more. Searching 26 crossings in all coordinates changed their barriers by about 20% of their mean, and lowered 5 by over 0.1 eV. In a small cell, VASP's HSE06 repeated 172 sums of the two relaxation energies to 0.3% of their mean in the wider gaps, and to 0.5% in the narrower. In one more it ended in another electronic state, and was 55% higher. A barrier that rests on an extended curve is rough. Searching 61 defects again, with three times the random moves, found a lower state at 7 of their 183 stable charges (4%).", "definitions": "Q is the mass-weighted distance along the straight line from the higher charge's minimum (x = 0) to the lower's (x = 1). A charge's relaxation energy is its energy at the other's structure above its own minimum. Its phonon energy is from the cell's curvature along Q about that minimum, and its Huang–Rhys factor counts the phonons in its relaxation. A barrier on the curves is the least classical energy at which the two states meet, with the carrier at its band's edge. Tunnelling or a crossing off the line can make a real activation energy far lower, and a repulsive centre's field adds to it. Marcus's is (released − λ)²/4λ, for the mean relaxation energy λ, where the two are within twofold. A capture is inverted if it releases more than the final charge's relaxation energy. Light's energies are vertical ones, between the level and that band's edge. They're given where they lie in the gap and both charges keep the carrier on the defect, and don't show that it glows. A width is at half height, for a Gaussian. It takes one vibration along the line for all those in the cell, and so is narrower than they would give wherever soft and stiff ones both take part. A cross-section is for direct capture by many phonons alone, into one final structure, and is the coefficient over √(3kT/m), with the density-of-states mass. It leaves out capture through excited or hydrogen-like states, other vibrations, Auger capture and light, so a real one can be far larger. The carrier is taken to be in its band, though many oxides trap holes by themselves. A host's atom between the sites, with an empty site beside it, has sometimes just swung aside by about 1 Å, with its bonds whole. A small v is a vacancy.", "notes_with_values_in_HSE06_unless_they_name_another_method": ["Some of these results are doubtful; see the notes after them."], "band_gap_eV": {"HSE06": 7.82, "DD-r²SCAN": 10.58, "HISS": 8.97, "r²SCAN": 6.61}, "level_above_valence_band_eV": {"HSE06": 2.69, "DD-r²SCAN": 4.4, "HISS": 3.33, "r²SCAN": 1.84}, "distance_between_the_minima_u½Å": {"HSE06": 5.36, "DD-r²SCAN": 6.95, "HISS": 6.09, "r²SCAN": 5.06}, "longest_move_of_an_atom_Å": {"HSE06": 0.61, "DD-r²SCAN": 0.82, "HISS": 0.69, "r²SCAN": 0.58}, "part_of_each_relaxation_energy_from_ions_beyond_the_cell_eV": 0.33, "states": [{"charge": 1, "net_spin_μB": 1, "structure_in_HSE06": "One As lies on a 4-fold site of Si, with 4 O at 1.66 to 1.68 Å. One As lies on a 4-fold site of Si, with 4 O at 1.71 to 2.04 Å. Those two atoms are 3.17 Å apart.", "relaxation_energy_eV": {"HSE06": 1.73, "DD-r²SCAN": 2.09, "HISS": 1.96, "r²SCAN": 1.56}, "phonon_energy_meV": {"HSE06": 26, "DD-r²SCAN": 28, "HISS": 27, "r²SCAN": 25}, "Huang_Rhys_factor": {"HSE06": 56.0, "DD-r²SCAN": 67.0, "HISS": 63.0, "r²SCAN": 51.0}}, {"charge": 0, "net_spin_μB": 0, "structure_in_HSE06": "One O lies between the sites, with 2 As at 1.60 to 2.60 Å, 9 O at 2.68 to 3.29 Å and 1 Si at 2.95 Å. One As lies on a 4-fold site of Si, with 4 O at 1.60 to 1.71 Å. One As lies on a 4-fold site of Si, with 3 O at 1.77 to 1.78 Å. A 2-fold site of O is empty, 1.01 Å from the O, 1.75 Å from the As and 1.68 Å from the As. Only an atom's twelve nearest neighbours are counted, and others may be as near as the last.", "relaxation_energy_eV": {"HSE06": 1.96, "DD-r²SCAN": 2.27, "HISS": 2.2, "r²SCAN": 1.84}, "phonon_energy_meV": {"HSE06": 22, "DD-r²SCAN": 22, "HISS": 22, "r²SCAN": 22}, "Huang_Rhys_factor": {"HSE06": 76.0, "DD-r²SCAN": 90.0, "HISS": 87.0, "r²SCAN": 71.0}}], "electron_capture": {"reaction": "As_Si–As_Si(+1) + e⁻ → As_Si–As_Si(0)", "centre": "attractive", "energy_released_eV": {"HSE06": 5.14, "DD-r²SCAN": 6.19, "HISS": 5.65, "r²SCAN": 4.77}, "barrier_rests_on_an_extended_curve_in": "HSE06, DD-r²SCAN and r²SCAN", "barrier_on_the_curves_eV": {"HSE06": "1.9 to over 2.5, by where the extension begins", "DD-r²SCAN": "over 2.5", "HISS": "not found, as too few points count", "r²SCAN": "1.6 to over 2.5, by where the extension begins"}, "Marcus's_barrier_eV": {"HSE06": 1.46, "DD-r²SCAN": 1.84, "HISS": 1.53, "r²SCAN": 1.38}, "emitted_light_eV": {"HSE06": 3.17, "DD-r²SCAN": 3.92, "HISS": 3.45, "r²SCAN": 2.92}, "its_width_at_0_K_eV": {"HSE06": 0.65, "DD-r²SCAN": 0.63, "HISS": 0.66, "r²SCAN": 0.64}, "absorbed_light_that_frees_the_carrier_eV": {"HSE06": 6.87, "DD-r²SCAN": 8.28, "HISS": 7.61, "r²SCAN": 6.32}, "no_cross_section": "The curves give none."}, "hole_capture": {"reaction": "As_Si–As_Si(0) + h⁺ → As_Si–As_Si(+1)", "centre": "neutral", "energy_released_eV": {"HSE06": 2.69, "DD-r²SCAN": 4.4, "HISS": 3.33, "r²SCAN": 1.84}, "barrier_rests_on_an_extended_curve_in": "r²SCAN", "barrier_on_the_curves_eV": {"r²SCAN": 0.02}, "Marcus's_barrier_eV": {"HSE06": 0.09, "DD-r²SCAN": 0.56, "HISS": 0.19, "r²SCAN": 0.0}, "emitted_light_eV": {"HSE06": 0.95, "DD-r²SCAN": 2.3, "HISS": 1.37, "r²SCAN": 0.29}, "its_width_at_0_K_eV": {"HSE06": 0.57, "DD-r²SCAN": 0.55, "HISS": 0.57}, "absorbed_light_that_frees_the_carrier_eV": {"HSE06": 4.65, "DD-r²SCAN": 6.66, "HISS": 5.52, "r²SCAN": 3.69}, "doubts_on_the_cross_section": "With the coupling at As_Si–As_Si(0) instead, HSE06 gives 3.5e-18 cm².", "direct_multiphonon_cross_section_at_300_K_cm²": {"HSE06": 6.2e-17, "HISS": 1.2e-18, "r²SCAN": 3.8e-15}, "its_range_among_the_hybrids_in_decades": 1.7, "in_HSE06": {"coupling_eV_per_u½Å": 0.0075, "coupling_taken_at": "As_Si–As_Si(+1)", "Sommerfeld_factor_at_300_K": 1.0, "coefficient_at_300_K_cm³_per_s": 3.5e-10, "cross_section_cm²": {"150 K": 4.5e-17, "450 K": 9.4e-17}, "its_activation_energy_near_300_K_eV": 0.02}}, "agreement_between_methods": {"the_level_lies": {"in the gap's lower half": "HSE06, DD-r²SCAN, HISS and r²SCAN"}, "the_electron's_capture_is": {"inverted": "HSE06, DD-r²SCAN, HISS and r²SCAN"}, "the_hole's_capture_is": {"inverted": "HSE06, DD-r²SCAN, HISS and r²SCAN"}, "range_of_λ_among_the_hybrids_as_percent_of_its_mean": 16}, "atoms_in_HSE06": {"orbital_that_takes_the_carrier": "By Löwdin's projections at x = 0.5 and one k-point, which can make like atoms differ, it has 39% on As2 (mostly s), 25% on O1 (mostly p), 17% on O7 (mostly p) and 7% on O5 (mostly p), and 0% on the half of the atoms that is furthest from the defect.", "bonds_and_near_distances_that_change_most_Å_from_+1_to_0": ["O1–As2 2.042 → 2.603", "O5–As2 1.709 → 1.773", "O6–As2 1.715 → 1.774", "O1–As1 1.662 → 1.605", "Si1–O7 1.648 → 1.615", "Si2–O2 1.655 → 1.622"], "columns": "atom | place at x = 0, in Å from the defect's middle | move to x = 1, in Å | moments at x = 0 and 1, in μB | Bader charges likewise", "nearest_atoms": ["As1 | -1.21 -0.28 0.99 | -0.07 -0.13 0.04 | 0.02 0.00 | 3.01 2.96", "As2 | 1.21 0.28 -0.99 | -0.02 0.09 0.05 | 0.36 0.00 | 2.38 1.96", "O1 | 0.33 -0.73 0.55 | -0.26 -0.50 0.23 | 0.25 0.00 | -1.11 -1.15", "O2 | -1.93 -1.67 1.54 | -0.54 0.24 0.07 | 0.01 0.00 | -1.42 -1.47", "O3 | -1.23 0.93 2.16 | 0.02 -0.02 -0.05 | 0.00 0.00 | -1.41 -1.45", "O4 | -2.11 0.32 -0.31 | 0.02 -0.02 -0.01 | 0.00 0.00 | -1.42 -1.44", "O5 | 2.79 0.42 -0.37 | 0.11 0.03 -0.12 | 0.05 0.00 | -1.43 -1.47", "O6 | 1.29 -1.04 -2.09 | 0.03 0.07 -0.01 | 0.04 0.00 | -1.44 -1.49", "O7 | 1.16 1.68 -2.04 | 0.06 0.00 -0.08 | 0.21 0.00 | -1.37 -1.47", "Si1 | -0.15 2.17 -2.90 | 0.06 0.01 -0.01 | 0.01 0.00 | 3.34 3.34", "Si2 | -2.80 -2.28 2.80 | -0.16 -0.02 0.09 | 0.00 0.00 | 3.35 3.35", "O8 | -3.65 -1.08 3.42 | -0.19 -0.22 0.34 | 0.00 0.00 | -1.67 -1.67"]}, "curves_in_HSE06": {"columns": "x | Q in u½Å | the cell's energy in eV above its own minimum, of As_Si–As_Si(+1) | of As_Si–As_Si(0). Brackets mark a point that the curve leaves out, as one charge's electrons are changing their state there or before it, and a dash one that wasn't obtained.", "points": ["-0.89 | -4.77 | 2.514 | (5.810)", "-0.66 | -3.56 | 1.403 | (4.621)", "-0.46 | -2.46 | 0.629 | (3.622)", "-0.26 | -1.40 | 0.186 | 2.694", "0.00 | 0.00 | 0.000 | 1.632", "0.17 | 0.89 | 0.060 | 1.104", "0.33 | 1.79 | 0.218 | 0.695", "0.50 | 2.68 | 0.445 | 0.389", "0.67 | 3.57 | 0.723 | 0.174", "0.83 | 4.47 | 1.040 | 0.044", "1.00 | 5.36 | 1.398 | 0.000", "1.30 | 6.94 | 2.163 | 0.160", "1.56 | 8.39 | 3.065 | 0.631", "1.82 | 9.75 | (4.147) | 1.425", "2.07 | 11.12 | (5.461) | 2.619"]}, "host_crystal": {"primitive_cell_Å": ["4.9192 0.0000 0.0000", "-2.4596 4.2602 0.0000", "0.0000 0.0000 5.4160"], "supercell_matrix": [[-2, 1, 0], [-2, -3, 0], [2, 1, 2]], "nearest_image_Å": 13, "means_over_directions_in_r²SCAN": {"optical_permittivity": 2.4, "static_permittivity": 4.5, "mean_longitudinal_optical_phonon_meV": 124}, "masses_of_one_band_and_valley_in_HSE06": {"electron": {"density_of_states": 0.49, "harmonic_mean": 0.49}, "hole": {"density_of_states": 4.2, "harmonic_mean": 3.0}}}, "notes_on_the_results": {"notes_with_values_in_HSE06_unless_they_name_another_method": ["As_Si–As_Si(+1) is never the lowest charge (a negative U), by at least 0.16 eV: +2 and 0 are equal at 2.86 eV from the valence band's edge.", "In HSE06 and r²SCAN the range of the electron's barrier includes an extension from a point at which two orbitals seem to mix, which tends to be too high.", "In HSE06, DD-r²SCAN and HISS an atom moves by over 0.6 Å, so one straight vibration describes the change only roughly.", "In DD-r²SCAN an atom ended over 0.25 Å from its start, so the values are for another structure than HSE06's.", "A level that involves a strongly relaxed state can depend on the cell. "]}, "run_times": ["HSE06 relaxation and search for lower electronic states in our DFT code, 3 runs (144 atoms): 19 to 33 s each on one H100.", "HSE06 in our DFT code: both charges' relaxations, the points of both curves, and the searches for lower electronic states (144 atoms): 132 s on one H100.", "HSE06 relaxation of the perfect supercell, and band edges in the primitive cell, in our DFT code (144 atoms): 15 s on one H200.", "HSE06 electron–phonon couplings with the band edges in our DFT code (144 atoms): 107 s on one H100.", "DD-r²SCAN in our DFT code: both charges' relaxations, the points of both curves, and the searches for lower electronic states (144 atoms): 257 s on one H100.", "DD-r²SCAN relaxation of the perfect supercell, and band edges in the primitive cell, in our DFT code (144 atoms): 14 s on one H200.", "HISS in our DFT code: both charges' relaxations, the points of both curves, and the searches for lower electronic states (144 atoms): 248 s on one H100.", "HISS relaxation of the perfect supercell, and band edges in the primitive cell, in our DFT code (144 atoms): 24 s on one H200.", "r²SCAN in our DFT code: both charges' relaxations, the points of both curves, and the searches for lower electronic states (144 atoms): 634 s on 32 vCPUs (AMD EPYC 9755).", "r²SCAN relaxation of the perfect supercell, and band edges in the primitive cell, in our DFT code (144 atoms): 10 s on 32 vCPUs (AMD EPYC)."]}